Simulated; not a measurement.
{"material": "amorphous SiO₂/largely crystalline HfO₂ with an oxide layer of 75% Ba and 25% Po", "family": "dipole layers between amorphous silica and largely crystalline hafnia", "design": {"dopant": "Ba", "codopant": "Po", "share": 25}, "added_cations_1e14_per_cm2": {"Ba": 5.44, "Po": 1.81}, "method": "Learned potentials made this structure. NEP89 quenched the two films, and PET-MAD relaxed them, and then, with every mass set to 25 u, melted the middle of the stack at 5000 K, held it at 3200 K for 4.5 ps, cooled it to 1400 K in 9 ps and then to 100 K, and relaxed it. r²SCAN at 500 eV (PAW, Γ point, dipole correction) then relaxed it for up to 12 steps, towards 0.12 eV/Å. Atoms tagged 0 stayed where the potentials put them, and those tagged 2 moved as one body. The undoped stacks' and crystalline oxides' values were calculated beforehand in the DFT code, with the same PAW files. A threshold shift is the vacuum step of a blank, which is the same stack with a layer of HfO₂, less this stack's.", "check_against_measurements": "This method missed its check: for six elements, differences between mean shifts were 0.32 V off, where 0.25 was allowed and predicting no change gives 0.44. That supports a large change's direction, and not its size. The other quantities are unchecked. No measured shift was compared for Ba. No measured shift was compared for Po.", "limits": "There is no silicon channel, gate metal or fixed charge, and the layer was put at the interface by hand. The potentials have no explicit long-range electrostatics. PET-MAD's energies favour large dipoles more than r²SCAN's do, so it probably exaggerates differences between layers. The slab's free faces can set its gap. The melt's height is fixed by an assumed volume for each oxide, which the added thickness mostly repeats.", "note": "This is one small glass. Its step scatters from glass to glass by 0.6 to 1.2 V, depending on the layer, so only the mean of many is a prediction. A state's shares are as the DFT code divides it among the atoms, and another division would give other shares.", "zero_of_the_shifts": "The blank only adds HfO₂ to HfO₂, which should shift nothing, yet its vacuum step lies 0.26 ± 0.05 V from that of the stack with no layer, for an unknown cause. So the zero of these shifts is unsure by about that much, and those from the blank were mostly more negative than the measured ones.", "threshold_shift_of_all_cells_V": {"mean": -1.208, "standard_error": 0.083, "cells": 128, "mean_from_the_stack_with_no_layer": -0.944}, "r2SCAN": {"vacuum_step_hafnia_less_silica_eV": -0.553, "slab_gap_eV": 2.572, "highest_filled_state_shares": {"O": 0.96, "Si": 0.0, "Hf": 0.04, "Ba": 0.0, "Po": 0.0}, "lowest_empty_state_shares": {"O": 0.45, "Si": 0.03, "Hf": 0.0, "Ba": 0.01, "Po": 0.51}, "threshold_shift_V": -0.592, "largest_force_left_eV_per_angstrom": 0.888, "dopants": {"Ba": {"effective_coordination_number": 5.62, "oxygen_bond_angstrom": 2.639, "share_of_its_oxygens_on_Si": 0.57, "share_of_its_oxygens_on_Hf": 0.43}, "Po": {"effective_coordination_number": 4.13, "oxygen_bond_angstrom": 2.125, "share_of_its_oxygens_on_Si": 0.5, "share_of_its_oxygens_on_Hf": 0.38}}, "Si_O_Si_bridges": 42, "oxygens_on_one_Si": 12, "O_O_bonds": 0}, "structure_from_the_learned_potentials": {"cell_angstrom": [10.5, 10.5, 30.0], "elements": "O O O O O O O O O Si O O Si Si O Si Si Si O O O O O O O Si O O O O O Si O O O O O O O O O O Si Si Si O Si O O O Si O O O Si Si O O Si Si Si O Si O Si Si O O Si O Si Si O Hf O O Hf Hf Hf O O Hf Hf O O O O Hf O O O O Hf Hf Hf Hf Hf O O O O Hf Hf O O O Hf O Hf O O O Hf Hf O O Hf O O Hf O Hf O O O Hf Hf O O O O O O Hf O O O O O O O O O O O Ba Ba Po O Ba O O O O Ba O Po Ba O O O Ba", "tags": "011011101101010001010010001001110010000111001101111111010001000001001111211122121221111211221111112221122222122211212222221212211111221222121111111111111111111111", "positions_angstrom": [[2.528, 2.356, 7.97], [2.714, 6.809, 11.081], [8.988, 0.945, 10.429], [9.384, 2.866, 5.697], [8.039, 5.483, 12.624], [6.969, 6.407, 15.012], [9.303, 3.346, 12.038], [5.701, 1.542, 8.356], [3.605, 0.984, 10.068], [3.171, 7.442, 9.721], [9.777, 0.232, 5.967], [5.189, 8.416, 13.262], [1.121, 2.605, 8.744], [8.579, 0.138, 11.827], [4.651, 5.591, 5.428], [5.046, 5.304, 8.582], [5.757, 1.38, 6.743], [9.933, 10.2, 9.874], [10.267, 6.33, 7.783], [9.183, 0.872, 13.155], [6.161, 8.542, 8.085], [0.676, 4.146, 8.588], [4.443, 7.876, 15.882], [8.3, 8.687, 6.416], [2.06, 7.514, 8.568], [2.782, 2.344, 6.352], [1.079, 10.256, 10.003], [6.246, 7.569, 5.642], [6.214, 5.723, 7.55], [5.968, 10.21, 9.95], [6.216, 7.983, 10.9], [9.295, 4.976, 11.646], [2.756, 3.814, 5.664], [6.211, 10.37, 6.268], [4.156, 3.368, 12.692], [10.495, 1.789, 7.903], [9.468, 9.701, 8.422], [2.093, 6.323, 6.258], [4.251, 1.66, 6.13], [3.875, 8.915, 9.801], [1.362, 2.234, 10.315], [7.074, 10.218, 12.222], [6.706, 8.83, 6.588], [8.045, 3.649, 6.284], [3.046, 0.518, 13.739], [7.754, 7.984, 13.038], [3.29, 5.213, 6.246], [0.287, 4.309, 17.083], [5.75, 1.983, 11.083], [4.608, 6.786, 9.218], [2.149, 0.807, 10.683], [5.438, 4.403, 9.789], [2.998, 9.457, 14.246], [6.571, 2.565, 13.456], [1.117, 7.121, 7.297], [5.232, 2.199, 12.611], [1.428, 1.684, 5.703], [7.371, 4.934, 5.456], [9.78, 4.975, 8.549], [8.098, 6.635, 13.869], [6.162, 5.963, 5.945], [6.855, 2.518, 6.307], [9.676, 9.382, 6.851], [8.59, 4.231, 7.724], [10.389, 1.69, 6.271], [5.504, 8.71, 9.566], [3.717, 4.89, 7.776], [0.492, 8.458, 6.606], [3.978, 8.095, 14.339], [9.116, 5.172, 10.034], [5.23, 1.117, 9.838], [6.5, 8.701, 12.349], [3.637, 9.147, 24.572], [5.619, 6.337, 16.962], [1.49, 0.447, 18.684], [0.245, 2.791, 20.603], [1.888, 2.746, 24.142], [1.888, 7.995, 24.14], [0.16, 4.292, 19.272], [7.14, 6.706, 24.509], [3.971, 5.195, 17.068], [3.637, 5.331, 23.042], [5.388, 7.994, 24.141], [5.415, 3.175, 18.884], [0.194, 5.562, 12.066], [1.418, 8.156, 18.511], [8.888, 0.3, 18.916], [0.141, 0.081, 23.041], [7.074, 5.026, 17.283], [9.595, 6.786, 14.429], [0.136, 3.896, 24.566], [5.386, 9.461, 22.753], [1.963, 1.591, 20.352], [5.359, 1.669, 20.37], [5.361, 7.038, 20.49], [0.099, 9.543, 19.296], [7.176, 4.284, 19.209], [0.105, 2.967, 14.742], [0.139, 6.707, 24.508], [3.639, 1.456, 24.515], [1.888, 4.21, 22.75], [7.207, 9.563, 19.226], [3.715, 4.37, 19.143], [8.89, 9.465, 22.749], [1.89, 1.484, 22.56], [8.891, 6.736, 22.554], [8.888, 2.744, 24.135], [0.139, 9.148, 24.566], [8.884, 1.712, 20.418], [7.135, 3.895, 24.562], [5.384, 1.482, 22.554], [7.139, 1.455, 24.506], [8.916, 6.982, 20.502], [1.919, 7.032, 20.355], [5.388, 6.733, 22.557], [3.693, 8.048, 20.134], [5.386, 2.745, 24.136], [8.887, 4.213, 22.747], [8.893, 1.485, 22.553], [0.137, 5.33, 23.04], [1.89, 6.732, 22.557], [7.138, 0.079, 23.04], [0.155, 0.293, 20.926], [3.638, 3.898, 24.568], [0.174, 8.122, 20.772], [7.137, 5.33, 23.04], [3.638, 0.08, 23.046], [0.169, 5.585, 20.924], [7.181, 5.567, 20.883], [7.094, 8.134, 20.676], [6.123, 8.029, 18.129], [3.578, 2.873, 20.542], [1.891, 9.459, 22.748], [8.889, 7.997, 24.137], [7.191, 0.276, 20.924], [3.638, 6.705, 24.512], [0.138, 1.456, 24.512], [5.385, 4.212, 22.746], [3.612, 0.391, 20.855], [7.138, 9.146, 24.566], [8.903, 3.124, 18.907], [2.0, 3.025, 18.577], [1.896, 5.548, 18.99], [5.687, 0.347, 18.847], [3.044, 6.853, 13.949], [8.944, 6.687, 16.853], [1.695, 3.645, 12.757], [8.609, 2.731, 13.865], [8.935, 8.32, 18.849], [1.959, 6.395, 16.442], [4.558, 0.835, 13.249], [5.379, 5.716, 19.024], [2.436, 1.494, 14.847], [2.128, 0.606, 12.305], [3.683, 9.606, 17.979], [9.026, 5.599, 19.062], [0.992, 2.425, 16.593], [0.942, 7.857, 12.614], [3.657, 5.587, 20.898], [9.489, 9.33, 11.253], [7.134, 2.771, 20.677], [5.12, 5.585, 11.927]]}, "structure_after_r2SCAN": {"cell_angstrom": [10.5, 10.5, 30.0], "elements": "O O O O O O O O O Si O O Si Si O Si Si Si O O O O O O O Si O O O O O Si O O O O O O O O O O Si Si Si O Si O O O Si O O O Si Si O O Si Si Si O Si O Si Si O O Si O Si Si O Hf O O Hf Hf Hf O O Hf Hf O O O O Hf O O O O Hf Hf Hf Hf Hf O O O O Hf Hf O O O Hf O Hf O O O Hf Hf O O Hf O O Hf O Hf O O O Hf Hf O O O O O O Hf O O O O O O O O O O O Ba Ba Po O Ba O O O O Ba O Po Ba O O O Ba", "tags": "011011101101010001010010001001110010000111001101111111010001000001001111211122121221111211221111112221122222122211212222221212211111221222121111111111111111111111", "positions_angstrom": [[2.528, 2.356, 7.97], [2.792, 6.516, 10.974], [9.084, 0.994, 10.402], [9.384, 2.866, 5.697], [8.212, 5.789, 12.433], [7.522, 6.315, 14.92], [9.356, 3.465, 12.137], [5.701, 1.542, 8.356], [3.585, 0.968, 10.026], [3.182, 7.333, 9.706], [9.777, 0.232, 5.967], [5.156, 8.559, 12.959], [1.121, 2.605, 8.744], [8.615, 0.185, 11.778], [4.651, 5.591, 5.428], [5.046, 5.304, 8.582], [5.757, 1.38, 6.743], [9.96, 10.2, 9.863], [10.267, 6.33, 7.783], [9.188, 0.873, 13.128], [6.161, 8.542, 8.085], [0.676, 4.146, 8.588], [4.968, 7.707, 15.573], [8.3, 8.687, 6.416], [2.06, 7.514, 8.568], [2.782, 2.344, 6.352], [1.102, 10.229, 10.068], [6.246, 7.569, 5.642], [6.214, 5.723, 7.55], [5.85, 10.162, 9.941], [6.4, 7.957, 10.793], [9.428, 5.048, 11.611], [2.756, 3.814, 5.664], [6.211, 10.37, 6.268], [4.212, 3.448, 12.681], [10.495, 1.789, 7.903], [9.468, 9.701, 8.422], [2.093, 6.323, 6.258], [4.251, 1.66, 6.13], [3.846, 8.801, 9.97], [1.36, 2.218, 10.319], [7.076, 10.348, 12.063], [6.706, 8.83, 6.588], [8.045, 3.649, 6.284], [3.223, 0.563, 13.757], [7.722, 8.237, 13.128], [3.29, 5.213, 6.246], [1.25, 4.06, 16.654], [5.73, 2.004, 11.03], [4.653, 6.838, 9.135], [2.167, 0.809, 10.712], [5.416, 4.438, 9.813], [3.211, 9.535, 14.339], [6.676, 2.756, 13.331], [1.117, 7.121, 7.297], [5.318, 2.299, 12.574], [1.428, 1.684, 5.703], [7.371, 4.934, 5.456], [9.78, 4.975, 8.549], [8.399, 6.876, 13.676], [6.162, 5.963, 5.945], [6.855, 2.518, 6.307], [9.676, 9.382, 6.851], [8.59, 4.231, 7.724], [10.389, 1.69, 6.271], [5.476, 8.623, 9.555], [3.717, 4.89, 7.776], [0.492, 8.458, 6.606], [4.186, 8.154, 14.217], [9.149, 5.178, 10.02], [5.207, 1.104, 9.823], [6.55, 8.817, 12.19], [4.719, 8.709, 24.179], [6.593, 5.963, 16.67], [2.52, -0.078, 18.351], [1.255, 2.376, 20.292], [2.97, 2.308, 23.749], [2.971, 7.558, 23.746], [1.244, 3.869, 18.956], [8.222, 6.268, 24.115], [4.995, 4.784, 16.736], [4.719, 4.894, 22.648], [6.47, 7.557, 23.747], [6.497, 2.722, 18.48], [0.368, 5.576, 11.967], [2.464, 7.638, 18.185], [9.958, -0.184, 18.498], [1.224, -0.356, 22.648], [8.073, 4.596, 16.845], [9.91, 7.169, 14.081], [1.218, 3.459, 24.172], [6.469, 9.024, 22.359], [2.96, 1.124, 19.958], [6.42, 1.226, 19.96], [6.437, 6.601, 20.122], [1.14, 9.042, 18.921], [8.247, 3.844, 18.794], [0.146, 2.651, 14.7], [1.221, 6.27, 24.115], [4.722, 1.019, 24.121], [2.971, 3.773, 22.357], [8.273, 9.117, 18.85], [4.809, 3.956, 18.746], [9.972, 9.028, 22.355], [2.972, 1.046, 22.167], [9.974, 6.299, 22.161], [9.97, 2.306, 23.742], [1.221, 8.711, 24.173], [9.978, 1.235, 20.013], [8.217, 3.457, 24.168], [6.467, 1.045, 22.161], [8.221, 1.018, 24.112], [9.959, 6.517, 20.115], [2.973, 6.58, 20.013], [6.47, 6.296, 22.164], [4.747, 7.591, 19.81], [6.468, 2.307, 23.742], [9.97, 3.776, 22.354], [9.976, 1.048, 22.159], [1.22, 4.893, 22.647], [2.973, 6.295, 22.164], [8.22, -0.359, 22.646], [1.188, -0.154, 20.53], [4.72, 3.46, 24.175], [1.206, 7.683, 20.412], [8.219, 4.893, 22.647], [4.72, -0.358, 22.652], [1.235, 5.174, 20.542], [8.25, 5.125, 20.486], [8.174, 7.698, 20.303], [7.047, 7.607, 17.856], [4.564, 2.407, 19.999], [2.973, 9.022, 22.355], [9.972, 7.56, 23.743], [8.276, -0.157, 20.52], [4.72, 6.268, 24.119], [1.221, 1.018, 24.119], [6.468, 3.774, 22.352], [4.689, -0.028, 20.434], [8.221, 8.709, 24.172], [10.076, 2.572, 18.326], [2.695, 2.512, 18.108], [2.984, 5.041, 18.681], [6.796, -0.067, 18.451], [3.196, 6.964, 13.786], [9.992, 6.136, 16.407], [1.749, 3.651, 12.742], [8.68, 2.698, 13.91], [9.971, 7.809, 18.41], [2.958, 5.958, 16.211], [4.711, 0.932, 13.272], [6.489, 5.223, 18.683], [2.665, 1.6, 14.861], [2.249, 0.644, 12.352], [4.694, 9.223, 17.731], [10.054, 5.092, 18.69], [1.242, 2.015, 16.49], [1.186, 7.948, 12.401], [4.765, 5.127, 20.505], [9.466, 9.334, 11.218], [8.273, 2.34, 20.201], [5.285, 5.618, 11.948]]}, "run_times": ["melt and quench of 2 cells with the learned potential PET-MAD, 64 runs (162 atoms): 1,970 to 12,846 s each on 4 vCPUs (AMD EPYC, Intel Xeon).", "r²SCAN relaxation, 128 runs (162 atoms): 371 to 2,532 s each on 16 vCPUs (AMD EPYC, Intel Xeon).", "HSE06 single point, 4 runs (162 atoms): 584 to 1,464 s each on 16 vCPUs (AMD EPYC, Intel Xeon)."]}